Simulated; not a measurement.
{"defect": "a vacancy of Ge", "place": "6.5 Å into the Si₀.₇₅Ge₀.₂₅ from interface 2, strained Si₀.₇₅Ge₀.₂₅(110) under SiO₂", "stack": "SiO₂ on strained Si₀.₇₅Ge₀.₂₅(110)", "series": ["the Ge vacancy in a stack of SiO₂ on strained Si₀.₇₅Ge₀.₂₅(110), by its depth at interface 2, strained Si₀.₇₅Ge₀.₂₅(110) under SiO₂"], "model": "The clean cell has 231 atoms and is 10.9 × 11.5 Å in the plane. It repeats 19 Å of Si₀.₇₅Ge₀.₂₅ and 12 Å of amorphous SiO₂, with no vacuum. In the plane the Si₀.₇₅Ge₀.₂₅ has r²SCAN's lattice constant of Si (a = 5.444 Å). The alloy has its share of Ge in each plane, at random, but its atoms that bond to the film's anions are all Si, and so are those that bear H. Its band edges are those of a 16-atom cell, which in r²SCAN lay within 0.06 eV (about 10% of the gap) of the mean of six random 64-atom ones. The film is one small, fully bonded network of about 2.3 g/cm³, which stands in for the glass. The channel's atoms with one, two and three bonds to O number 10, 1 and 0 at interface 1, and 10, 0 and 0 at interface 2. The cell has the bonds of a model of SiO₂ on Si(110). That is one of 48 networks that were annealed by switching bonds under a model of springs, with six H atoms on chosen sorts of site. The learned potential PET-MAD relaxed the lowest, and r²SCAN chose among eight for a low energy, a clean gap, a small field in the channel and a usual density. The cell was aged until 47 anneals and pushes with PET-MAD proposed nothing that r²SCAN put 0.01 eV lower. r²SCAN then relaxed its atoms and its period. A real interface has many local structures, and this is only one.", "method": "Plane-wave PAW DFT in our DFT code, with waves that fade out about a cutoff of 510 eV and end at 561, the one k-point (¼, ¼, ¼) and 0.01 eV of Gaussian smearing. The meta-GGA r²SCAN and the screened hybrid HSE06 each relaxed all the atoms, at a fixed lattice. The learned potential PET-MAD, which knows no charge, relaxed 70 starts near this site and proposed 29 forms. Rough neutral single points, and then the relaxed states' orbitals, suggested which charges could be stable with the Fermi level between about -0.2 and 1.1 eV on HSE06's scale below. No charge past ±4 was tried, nor past ±2 in a cell that differs from the clean one only by an O atom or an added H. r²SCAN relaxed the likeliest forms, and some that were built by rule, with the charge +4, +3, +2, +1, 0, −1, −2, −3 or −4. In each charge that it held, it also relaxed any new form among the lowest two that another learned potential found from those forms and 32 or more distortions. That search had two rounds, whose starts and forms are counted together, repeats included. The second had more and other distortions, and handed up to twice as many forms to r²SCAN. Forms in which two of the alloy's own unlike atoms had changed places were dropped, and the lowest were relaxed again with those changed back. HSE06 relaxed the lowest of them and further starts, with the charge +2, +1, 0, −1, −2 or −3. Each charge's lowest state was then solved again, in every functional, with a free spin and a search for lower electronic states. A charge counts only if it stays at the defect. Its periodic images are removed by this study's own solution of Komsa and Pasquarello's model, with a Gaussian charge and a fitted dipole between layers of calculated permittivity, lined up at the far atoms. As a check, HSE06 relaxed each state again in a cell of twice the area, without that search. A layer's band edges are calculated apart, in the same functional on a k-mesh, and lined up by the potential at its inner atoms. They are the bulk material's, and lack a thin layer's confinement, though a monolayer's are those of the lone sheet. A crystal's have r²SCAN's shift from spin–orbit coupling, which nothing else has, and a glass's lie in the tails of its bands. No energy has vibrations or temperature.", "known_errors": "Against 10 measured levels of dangling bonds at Si and SiC under SiO₂, HSE06 was 0.58 eV off on average (28% of the gap). That failed our check, as it did no better between like cases than predicting no change. On Si its +1/0 levels were on average 0.31 eV too low (28%), and its 0/−1 levels 0.13 eV too high (12%). On SiC those of a C adatom over a second-layer C, which may not be the measured centre, were 2.01 eV too high (62%). Against 46 measured levels of main-group defects in bulk crystals, placed in the middle of such stacks' channels, HSE06 gave a value for 43, and was 0.13 eV off on average (7% of the gap). That missed our marks, but beat predicting no change between like cases. Against 24 measured levels of transition metals placed likewise, HSE06 was 0.18 eV off on average (13% of the gap). That passed our check. Against 9 measured levels in insulators, which are less surely assigned, HSE06 gave a value for 7, and was 0.54 eV off on average (8% of the insulator's calculated gap), mostly too low. That missed our marks, but beat predicting no change between like cases. Against 36 measured valence offsets at insulators, HSE06 was 0.73 eV off on average (36% of their size), mostly too low. That missed our marks, but beat predicting no change between like cases. HSE06's isotropic hyperfine couplings were a median of 22% from 9 measured ones. That missed our marks, but beat predicting no change between like cases. A 4×4 k-mesh moved r²SCAN's formation energies of seven defects by up to 0.03 eV (about 1%) in a stack on Si that is 12 Å wide, and a Si vacancy's by 0.18 eV (about 5%) in one of 11 Å. The search for forms had one round unless the method says two, and it can miss a lower one, above all in a glass. After one round, a harder search put some charge over 0.1 eV lower in r²SCAN in 18 of 70 random defects, by 0.55 eV on average (19% of those formation energies) and up to 1.3. After two, a third round did so in 8 of 50 others, by 0.47 eV on average (23% of those formation energies) and up to 1.0. A state with fewer than two unpaired electrons had our DFT code's light search for lower electronic states, and its standard one lowered none of 180 such states. In 139 defects, VASP's r²SCAN levels on the same structures differed by 0.02 eV on average (0.8% of the first layer's HSE06 gap).", "notes": ["In HSE06's charge −2 a neighbouring Si has moved into the vacant site and left its own, which makes another defect. So a level between such a charge and another joins two different defects.", "At a level outside the gap of Si₀.₇₅Ge₀.₂₅, one of the two charges would in time give its carrier to those bands. It stays at the defect here, since this thin cell's gap is wider or its own atoms hold it."], "conventions": "Edges, levels and orbitals count from each functional's own valence edge of Si₀.₇₅Ge₀.₂₅, where that layer comes nearest to the defect. A formation energy has the Fermi level there, and exchanges atoms with Ge. A solid element has its r²SCAN structure, a dense k-mesh, and no spin unless it's Cr, Mn, Fe, Co or Ni. Atoms keep their numbers in the clean stack. The near atoms' places count from the defect's centre, with z across the layers. Each is at its periodic image nearest that, so a bond may cross the cell's edge. An IAO charge is an atom's charge in our DFT code's intrinsic atomic orbitals. A distortion includes any shift of whole layers against each other, which so small a cell can exaggerate.", "the_site_in_the_clean_stack_in_HSE06": {"atoms": [{"atom": "Ge37", "bonds_angstrom": ["Si 2.374", "Si 2.392", "Si 2.404", "Ge 2.428"], "bond_angles_degrees": [107.5, 108.3, 108.4, 109.5, 110.6, 112.6], "iao_charge": -0.06}], "distances_between_its_neighbours_angstrom": [3.84, 3.91, 3.92, 3.92, 3.93, 3.99]}, "band_edges_eV": {"HSE06": {"Si₀.₇₅Ge₀.₂₅": {"valence": 0.0, "conduction": 0.9}, "amorphous SiO₂": {"valence": -3.85, "conduction": 3.62}}, "HISS": {"Si₀.₇₅Ge₀.₂₅": {"valence": 0.0, "conduction": 1.16}, "amorphous SiO₂": {"valence": -4.37, "conduction": 4.17}}, "TASK": {"Si₀.₇₅Ge₀.₂₅": {"valence": 0.0, "conduction": 0.82}, "amorphous SiO₂": {"valence": -3.62, "conduction": 4.88}}, "r²SCAN": {"Si₀.₇₅Ge₀.₂₅": {"valence": 0.0, "conduction": 0.55}, "amorphous SiO₂": {"valence": -3.25, "conduction": 3.11}}, "G₀W₀ from HSE06, in the bulk crystal, on HSE06's scale, with no like correction to the defect's levels": {"known_error": "G₀W₀'s edges aren't shown to be better than the hybrids'. It has no vertex terms or vibrations, its gap of Si is 1.41 eV, or 26% over the 1.12 measured at room temperature, and a start from r²SCAN made seven crystals' gaps 6 to 15% narrower.", "Si₀.₇₅Ge₀.₂₅": {"valence": -0.55, "conduction": 0.61}}}, "lowest held charges as the Fermi level rises through the gap of Si₀.₇₅Ge₀.₂₅": {"HSE06": ["0", "−1", "−2"], "HISS": ["0", "−1", "−2"], "TASK": ["0", "−1", "−2"], "r²SCAN": ["0", "−1", "−2"]}, "charge_transition_levels": [{"charges": "+1/0", "eV": {"HSE06": -0.37, "HISS": -0.11, "TASK": -0.48, "r²SCAN": -0.43}, "against Si₀.₇₅Ge₀.₂₅": {"under the valence edge": ["HSE06", "HISS", "TASK", "r²SCAN"]}, "in_HSE06": {"both_charges_can_be_the_lowest": true, "from the edges of Si₀.₇₅Ge₀.₂₅, eV": {"over_valence": -0.37, "under_conduction": 1.26}, "from the edges of amorphous SiO₂, eV": {"over_valence": 3.49, "under_conduction": 3.98}, "at the fixed atoms of charge +1": {"vertical_level_eV": -0.02, "relaxation_energy_eV": 0.35}, "eV in a cell of twice the area": -0.4}}, {"charges": "0/−1", "eV": {"HSE06": 0.48, "HISS": 0.68, "TASK": 0.3, "r²SCAN": 0.24}, "against Si₀.₇₅Ge₀.₂₅": {"in the gap": ["HSE06", "HISS", "TASK", "r²SCAN"]}, "in_HSE06": {"both_charges_can_be_the_lowest": true, "from the edges of Si₀.₇₅Ge₀.₂₅, eV": {"over_valence": 0.48, "under_conduction": 0.41}, "from the edges of amorphous SiO₂, eV": {"over_valence": 4.34, "under_conduction": 3.14}, "at the fixed atoms of charge 0": {"vertical_level_eV": 0.69, "relaxation_energy_eV": 0.21}, "at the fixed atoms of charge −1": {"vertical_level_eV": 0.28, "relaxation_energy_eV": 0.2}, "eV in a cell of twice the area": 0.51}}, {"charges": "−1/−2", "eV": {"HSE06": 0.72, "HISS": 0.98, "TASK": 0.56, "r²SCAN": 0.53}, "against Si₀.₇₅Ge₀.₂₅": {"in the gap": ["HSE06", "HISS", "TASK", "r²SCAN"]}, "in_HSE06": {"both_charges_can_be_the_lowest": true, "mass_weighted_distortion_angstrom_root_u": 10.1, "note": "The two charges differ in their bonds, so the distortion and any relaxation energy include that rebonding, which may have a barrier.", "from the edges of Si₀.₇₅Ge₀.₂₅, eV": {"over_valence": 0.72, "under_conduction": 0.18}, "from the edges of amorphous SiO₂, eV": {"over_valence": 4.57, "under_conduction": 2.9}, "at the fixed atoms of charge −1": {"vertical_level_eV": 1.0, "relaxation_energy_eV": 0.28}, "at the fixed atoms of charge −2": {"vertical_level_eV": 0.4, "relaxation_energy_eV": 0.31}, "eV in a cell of twice the area": 0.72}}], "U = E(q+1) + E(q−1) − 2E(q), in eV, by q": {"+1": {"r²SCAN": 0.1}, "0": {"HSE06": 0.85, "HISS": 0.79, "TASK": 0.78, "r²SCAN": 0.67}, "−1": {"HSE06": 0.24, "HISS": 0.3, "TASK": 0.27, "r²SCAN": 0.29}, "−2": {"r²SCAN": 0.61}}, "charge_states": [{"charge": "+1", "formation_energy_eV": {"HSE06": 3.81, "HISS": 4.15, "r²SCAN": 3.81}, "in_HSE06": {"net_spin_moment_mu_B": 1, "atoms": [{"atom": "Si42", "bonds_angstrom": {"Si47": 2.363, "Si33": 2.372, "Ge58": 2.55}, "bond_angles_degrees": [96.5, 100.0, 107.7], "iao_charge": 0.01, "iao_charge_in_the_clean_stack": 0.04}, {"atom": "Si31", "bonds_angstrom": {"Si30": 2.366, "Si23": 2.432, "Ge29": 2.502}, "bond_angles_degrees": [99.4, 99.8, 107.9], "iao_charge": 0.01, "iao_charge_in_the_clean_stack": 0.04}, {"atom": "Si49", "bonds_angstrom": {"Si51": 2.293, "Si71": 2.308, "Ge55": 2.364}, "bond_angles_degrees": [114.7, 115.9, 116.5], "iao_charge": 0.18, "iao_charge_in_the_clean_stack": 0.05}, {"atom": "Ge41", "bonds_angstrom": {"Si43": 2.38, "Si53": 2.391, "Si32": 2.421}, "bond_angles_degrees": [108.7, 109.6, 111.8], "iao_charge": -0.1, "iao_charge_in_the_clean_stack": -0.07}], "distances_across_the_defect_angstrom": {"Si42–Si31": 2.79, "Si42–Ge41": 3.67, "Si31–Ge41": 3.69, "Si42–Si49": 4.02, "Si31–Si49": 4.08, "Si49–Ge41": 4.1}, "largest_move_of_a_host_atom_angstrom": {"within 5 Å": 0.55, "beyond": 0.21}, "hirshfeld_spins": {"Ge41": 0.41}, "hyperfine_couplings_MHz": [{"atom": "Ge41", "isotope": "Ge-73", "isotropic": -105.2, "principal_values": [-147.4, -84.3, -83.9]}, {"atom": "Si31", "isotope": "Si-29", "isotropic": -63.5, "principal_values": [-73.5, -59.4, -57.5]}, {"atom": "Si46", "isotope": "Si-29", "isotropic": -33.4, "principal_values": [-40.3, -30.4, -29.5]}, {"atom": "Si42", "isotope": "Si-29", "isotropic": -34.1, "principal_values": [-36.8, -33.1, -32.4]}], "localised_orbitals": [{"eV": -0.59, "spin": "up", "filling": 1.0, "share_on_the_near_atoms": 0.53, "largest_shares": {"Ge41": 0.23, "Si31": 0.04, "Si53": 0.04, "Si43": 0.04}}, {"eV": 0.04, "spin": "down", "filling": 0.0, "share_on_the_near_atoms": 0.62, "largest_shares": {"Si49": 0.29, "Ge41": 0.07}}, {"eV": 0.13, "spin": "up", "filling": 0.0, "share_on_the_near_atoms": 0.61, "largest_shares": {"Si49": 0.36}}, {"eV": 0.5, "spin": "down", "filling": 0.0, "share_on_the_near_atoms": 0.66, "largest_shares": {"Ge41": 0.27, "Si49": 0.09, "Si32": 0.05}}], "included_correction_for_periodic_images_eV": 0.02, "near_atoms_angstrom": {"Si42": [-0.99, 1.65, -0.32], "Si31": [0.96, 0.27, -1.76], "Ge41": [-1.34, -2.0, 0.01], "Si49": [1.54, -0.11, 2.26], "Ge29": [2.42, -1.76, -1.72], "Ge58": [-2.51, 1.75, 1.73], "Si47": [0.03, 3.75, 0.0], "Si30": [2.63, 1.95, -1.86], "Si33": [-2.61, 1.88, -2.04], "Si32": [-2.67, -1.92, -2.01], "Ge55": [2.75, 1.89, 1.94], "Si53": [-2.71, -2.0, 1.97], "Si43": [0.0, -3.96, 0.02], "Si71": [-0.01, -0.12, 3.97], "Si51": [2.77, -2.03, 2.02], "Si23": [0.0, 0.04, -3.99], "Si34": [-3.99, 0.0, -1.84]}}, "change of HSE06's formation energy in a cell of twice the area, eV": 0.07, "higher_forms_without_the_electronic_search": {"r²SCAN": [{"eV_higher": 0.1, "net_spin_moment_mu_B": 1}]}}, {"charge": "0", "formation_energy_eV": {"HSE06": 3.44, "HISS": 4.04, "r²SCAN": 3.37}, "in_HSE06": {"net_spin_moment_mu_B": 0, "atoms": [{"atom": "Si42", "bonds_angstrom": {"Si33": 2.355, "Si47": 2.355, "Ge58": 2.571}, "bond_angles_degrees": [97.1, 99.3, 108.4], "iao_charge": 0.02, "iao_charge_in_the_clean_stack": 0.04}, {"atom": "Si31", "bonds_angstrom": {"Si30": 2.353, "Si23": 2.41, "Ge29": 2.518}, "bond_angles_degrees": [98.8, 100.1, 108.5], "iao_charge": 0.01, "iao_charge_in_the_clean_stack": 0.04}, {"atom": "Si49", "bonds_angstrom": {"Si51": 2.337, "Si71": 2.349, "Ge55": 2.528}, "bond_angles_degrees": [98.9, 101.0, 106.5], "iao_charge": 0.02, "iao_charge_in_the_clean_stack": 0.05}, {"atom": "Ge41", "bonds_angstrom": {"Si43": 2.402, "Si53": 2.409, "Si32": 2.575}, "bond_angles_degrees": [99.9, 101.7, 106.2], "iao_charge": -0.08, "iao_charge_in_the_clean_stack": -0.07}], "distances_across_the_defect_angstrom": {"Si42–Si31": 2.76, "Si49–Ge41": 2.94, "Si42–Ge41": 3.56, "Si31–Ge41": 3.6, "Si42–Si49": 3.64, "Si31–Si49": 3.69}, "largest_move_of_a_host_atom_angstrom": {"within 5 Å": 0.56, "beyond": 0.26}, "localised_orbitals": [{"eV": 0.68, "spin": "both", "filling": 0.0, "share_on_the_near_atoms": 0.64, "largest_shares": {"Si49": 0.18, "Ge41": 0.16, "Si32": 0.07, "Ge55": 0.06}}, {"eV": 1.01, "spin": "both", "filling": 0.0, "share_on_the_near_atoms": 0.59, "largest_shares": {"Si42": 0.18, "Si31": 0.13, "Ge58": 0.07, "Si60": 0.05}}], "included_correction_for_periodic_images_eV": 0.0, "near_atoms_angstrom": {"Si42": [-0.98, 1.71, -0.37], "Si31": [0.96, 0.37, -1.8], "Ge41": [-1.04, -1.78, 0.29], "Si49": [1.05, -0.37, 1.82], "Ge29": [2.41, -1.69, -1.69], "Ge58": [-2.5, 1.74, 1.7], "Ge55": [2.54, 1.66, 1.85], "Si32": [-2.5, -1.79, -1.83], "Si47": [0.03, 3.81, -0.01], "Si30": [2.65, 2.0, -1.89], "Si33": [-2.62, 1.95, -2.05], "Si71": [-0.01, -0.19, 3.91], "Si53": [-2.7, -2.01, 2.02], "Si43": [0.01, -3.93, 0.08], "Si51": [2.69, -2.03, 2.04], "Si23": [0.03, 0.11, -4.01], "Si34": [-3.96, 0.04, -1.79]}}, "change of HSE06's formation energy in a cell of twice the area, eV": 0.04, "higher_forms_without_the_electronic_search": {"r²SCAN": [{"eV_higher": 0.24, "net_spin_moment_mu_B": 0}]}}, {"charge": "−1", "formation_energy_eV": {"HSE06": 3.92, "HISS": 4.71, "r²SCAN": 3.61}, "in_HSE06": {"net_spin_moment_mu_B": 1, "atoms": [{"atom": "Si42", "bonds_angstrom": {"Si47": 2.367, "Si33": 2.374, "Ge58": 2.571}, "bond_angles_degrees": [95.5, 98.0, 106.9], "iao_charge": 0.06, "iao_charge_in_the_clean_stack": 0.04}, {"atom": "Si31", "bonds_angstrom": {"Si30": 2.364, "Si23": 2.424, "Ge29": 2.513}, "bond_angles_degrees": [98.3, 99.5, 108.0], "iao_charge": 0.04, "iao_charge_in_the_clean_stack": 0.04}, {"atom": "Si49", "bonds_angstrom": {"Si51": 2.337, "Si71": 2.343, "Ge55": 2.446}, "bond_angles_degrees": [101.1, 103.2, 103.7], "iao_charge": -0.1, "iao_charge_in_the_clean_stack": 0.05}, {"atom": "Ge41", "bonds_angstrom": {"Si43": 2.408, "Si53": 2.416, "Si32": 2.497}, "bond_angles_degrees": [101.0, 101.6, 102.7], "iao_charge": -0.21, "iao_charge_in_the_clean_stack": -0.07}], "distances_across_the_defect_angstrom": {"Si42–Si31": 2.69, "Si49–Ge41": 3.24, "Si42–Ge41": 3.42, "Si31–Ge41": 3.47, "Si42–Si49": 3.52, "Si31–Si49": 3.62}, "largest_move_of_a_host_atom_angstrom": {"within 5 Å": 0.61, "beyond": 0.26}, "hirshfeld_spins": {"Si49": 0.24, "Ge41": 0.19, "Si32": 0.07, "Ge55": 0.06}, "hyperfine_couplings_MHz": [{"atom": "Si49", "isotope": "Si-29", "isotropic": -416.8, "principal_values": [-470.2, -392.0, -388.1]}, {"atom": "Ge41", "isotope": "Ge-73", "isotropic": -195.8, "principal_values": [-211.0, -189.4, -187.1]}, {"atom": "Si32", "isotope": "Si-29", "isotropic": -75.8, "principal_values": [-93.9, -67.6, -65.8]}, {"atom": "Si66", "isotope": "Si-29", "isotropic": -39.7, "principal_values": [-48.9, -35.5, -34.7]}], "localised_orbitals": [{"eV": -0.06, "spin": "down", "filling": 1.0, "share_on_the_near_atoms": 0.56, "largest_shares": {"Ge41": 0.12, "Si49": 0.08, "Si31": 0.06, "Si42": 0.04}}, {"eV": 0.3, "spin": "up", "filling": 1.0, "share_on_the_near_atoms": 0.66, "largest_shares": {"Si49": 0.19, "Ge41": 0.18, "Si32": 0.07, "Ge55": 0.05}}, {"eV": 1.01, "spin": "down", "filling": 0.0, "share_on_the_near_atoms": 0.65, "largest_shares": {"Si49": 0.19, "Ge41": 0.15, "Si32": 0.07, "Ge55": 0.05}}, {"eV": 1.29, "spin": "up", "filling": 0.0, "share_on_the_near_atoms": 0.57, "largest_shares": {"Si42": 0.17, "Si31": 0.12, "Ge58": 0.08, "Si60": 0.05}}, {"eV": 1.32, "spin": "down", "filling": 0.0, "share_on_the_near_atoms": 0.57, "largest_shares": {"Si42": 0.17, "Si31": 0.12, "Ge58": 0.07, "Si60": 0.05}}], "included_correction_for_periodic_images_eV": 0.03, "near_atoms_angstrom": {"Si42": [-0.95, 1.63, -0.34], "Si31": [0.93, 0.33, -1.76], "Ge41": [-1.12, -1.75, 0.12], "Si49": [1.15, -0.19, 1.82], "Ge29": [2.39, -1.72, -1.68], "Ge58": [-2.49, 1.72, 1.71], "Ge55": [2.65, 1.75, 1.93], "Si32": [-2.59, -1.89, -1.89], "Si47": [0.02, 3.76, 0.01], "Si30": [2.63, 1.96, -1.86], "Si33": [-2.61, 1.89, -2.02], "Si53": [-2.68, -2.03, 1.94], "Si71": [0.05, -0.15, 3.89], "Si51": [2.68, -1.94, 2.05], "Si43": [-0.05, -3.91, 0.06], "Si23": [0.01, 0.07, -3.98], "Si34": [-3.98, 0.0, -1.81]}}, "change of HSE06's formation energy in a cell of twice the area, eV": 0.07, "higher_forms_without_the_electronic_search": {"HSE06": [{"eV_higher": 0.12, "net_spin_moment_mu_B": 1, "new_bonds_angstrom": {"Si31–Ge41": 2.59, "Si31–Si42": 2.48, "Si31–Si49": 2.41}, "broken_bonds_angstrom": {"Si23–Si31": 3.8, "Ge29–Si31": 2.73, "Si30–Si31": 2.72}}], "r²SCAN": [{"eV_higher": 0.1, "net_spin_moment_mu_B": 1, "new_bonds_angstrom": {"Si31–Ge41": 2.59, "Si31–Si42": 2.48, "Si31–Si49": 2.42}, "broken_bonds_angstrom": {"Si23–Si31": 3.82, "Ge29–Si31": 2.76, "Si30–Si31": 2.75}}]}}, {"charge": "−2", "formation_energy_eV": {"HSE06": 4.64, "HISS": 5.69, "r²SCAN": 4.14}, "in_HSE06": {"net_spin_moment_mu_B": 0, "atoms": [{"atom": "Si42", "bonds_angstrom": {"Si47": 2.341, "Si33": 2.377, "Ge58": 2.469, "Si31": 2.503}, "bond_angles_degrees": [99.9, 103.0, 106.8, 110.1, 112.9, 123.2], "iao_charge": 0.0, "iao_charge_in_the_clean_stack": 0.04}, {"atom": "Si31", "bonds_angstrom": {"Si49": 2.437, "Si42": 2.503, "Ge41": 2.623, "Ge29": 2.651}, "bond_angles_degrees": [87.6, 90.7, 92.7, 96.9, 101.4, 161.7], "iao_charge": 0.12, "iao_charge_in_the_clean_stack": 0.04}, {"atom": "Si49", "bonds_angstrom": {"Si51": 2.33, "Ge55": 2.383, "Si71": 2.384, "Si31": 2.437}, "bond_angles_degrees": [102.6, 103.5, 105.7, 107.2, 108.6, 128.3], "iao_charge": -0.02, "iao_charge_in_the_clean_stack": 0.05}, {"atom": "Ge41", "bonds_angstrom": {"Si43": 2.391, "Si32": 2.428, "Si53": 2.466, "Si31": 2.623}, "bond_angles_degrees": [99.8, 104.4, 105.9, 107.9, 111.9, 125.0], "iao_charge": -0.16, "iao_charge_in_the_clean_stack": -0.07}, {"atom": "Si23", "bonds_angstrom": {"Si21": 2.363, "Si1": 2.365, "Si16": 2.372}, "bond_angles_degrees": [101.9, 105.8, 106.1], "iao_charge": -0.33, "iao_charge_in_the_clean_stack": -0.04}, {"atom": "Si30", "bonds_angstrom": {"Si27": 2.341, "Si39": 2.376, "Si18": 2.406}, "bond_angles_degrees": [97.9, 99.5, 109.2], "iao_charge": -0.06, "iao_charge_in_the_clean_stack": 0.0}], "distances_across_the_defect_angstrom": {"Si31–Si49": 2.44, "Si42–Si31": 2.5, "Si31–Ge41": 2.62, "Si42–Ge41": 3.55, "Si49–Ge41": 3.66, "Si42–Si49": 3.7}, "new_bonds_angstrom": {"Si31–Ge41": 2.62, "Si31–Si42": 2.5, "Si31–Si49": 2.44}, "broken_bonds_angstrom": {"Si23–Si31": 3.42, "Si30–Si31": 2.64}, "largest_move_of_a_host_atom_angstrom": {"within 5 Å": 1.6, "beyond": 0.3}, "localised_orbitals": [{"eV": 0.49, "spin": "both", "filling": 1.0, "share_on_the_near_atoms": 0.51, "largest_shares": {"Ge29": 0.09, "Si23": 0.09, "Si30": 0.07, "Ge41": 0.06}}], "included_correction_for_periodic_images_eV": 0.05, "near_atoms_angstrom": {"Si31": [0.71, 0.07, -0.52], "Ge41": [-1.13, -1.76, -0.14], "Si42": [-1.08, 1.79, -0.21], "Si49": [1.44, -0.02, 1.8], "Ge29": [2.31, -1.72, -1.64], "Si30": [2.42, 1.75, -1.64], "Ge58": [-2.56, 1.85, 1.77], "Si53": [-2.59, -1.91, 1.84], "Si71": [0.1, -0.06, 3.77], "Si33": [-2.61, 1.88, -2.02], "Si32": [-2.65, -1.92, -2.03], "Si47": [0.0, 3.85, 0.04], "Si43": [-0.03, -3.89, 0.0], "Si23": [0.13, -0.02, -3.89], "Si51": [2.79, -1.91, 2.03], "Ge55": [2.81, 1.92, 1.99], "Si34": [-3.99, -0.01, -1.83], "Si27": [1.34, 3.81, -1.86], "Si39": [4.12, 1.93, 0.01], "Si21": [-1.35, 1.81, -4.06], "Si16": [-1.36, -1.87, -4.05], "Si18": [3.83, 1.82, -3.59], "Si1": [1.39, -0.04, -5.89]}}, "change of HSE06's formation energy in a cell of twice the area, eV": 0.07, "higher_forms_without_the_electronic_search": {"HSE06": [{"eV_higher": 0.06, "net_spin_moment_mu_B": 0, "new_bonds_angstrom": {"Si31–Si42": 2.6}}], "r²SCAN": [{"eV_higher": 1.25, "net_spin_moment_mu_B": 0, "new_bonds_angstrom": {"Si31–Si42": 2.49, "Ge41–Ge58": 2.54, "Si49–Ge58": 2.51}, "broken_bonds_angstrom": {"Si50–Ge58": 2.83, "Ge58–Si60": 4.25, "Ge58–Ge69": 2.91}}]}}], "HSE06's levels beyond that range, without the electronic search, eV": {"+2/+1": -0.4, "−2/−3": 1.5}, "charges_tried_and_not_held": {"r²SCAN": {"+4": "a hole lay in the stack's own filled states, wholly or in part", "+3": "a hole lay in the stack's own filled states, wholly or in part", "−4": "an electron lay in the stack's own empty states, wholly or in part"}}, "agreement_of_the_functionals": {"formation_energies_of_one_sign": "4 of 4"}, "run_times": ["r²SCAN relaxation in our DFT code, 27 runs (230 to 231 atoms): 51 to 658 s each on 16 vCPUs (AMD EPYC, Intel Xeon).", "search of the defect's forms with the learned potential PET-MAD, 2 runs (230 atoms): 279 to 378 s each on 16 vCPUs (AMD EPYC).", "r²SCAN single point with a search for lower states in our DFT code (231 atoms): 155 s on 16 vCPUs (AMD EPYC).", "r²SCAN rough single points on the proposed forms in our DFT code, 6 runs (230 atoms): 66 to 141 s each on 16 vCPUs (AMD EPYC 9755, Intel Xeon 6975P-C).", "r²SCAN relaxation in our DFT code, 43 runs (230 atoms): 11 to 44 s each on one H100.", "relaxations with a learned potential, and not DFT, 14 runs (230 atoms): 6 to 13 s each on one shared H100.", "r²SCAN single point with a search for lower states in our DFT code, 17 runs (230 atoms): 15 to 38 s each on one H100.", "HSE06 relaxation in our DFT code (231 atoms): 279 s on 16 vCPUs (AMD EPYC).", "HSE06 single point with a search for lower states in our DFT code (231 atoms): 31 s on one H200.", "HSE06 relaxation in our DFT code, 20 runs (230 to 461 atoms): 15 to 73 s each on one H100.", "HSE06 single point with a search for lower states in our DFT code, 12 runs (230 atoms): 32 to 56 s each on one H100.", "HISS single point with a search for lower states in our DFT code, 4 runs (230 atoms): 47 to 50 s each on one H100.", "HISS single point with a search for lower states in our DFT code (231 atoms): 48 s on one H200.", "TASK single point with a search for lower states in our DFT code, 4 runs (230 atoms): 12 to 19 s each on one H100.", "TASK single point with a search for lower states in our DFT code (231 atoms): 124 s on 16 vCPUs (AMD EPYC).", "HSE06 relaxation in our DFT code (462 atoms): 39 s on one H200."]}